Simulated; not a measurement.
{"formula": "MnTe2O5", "space_group": "P4_2/nbc", "property": "magnetic ground state among collinear orders", "method": {"name": "r²SCAN+U (U = 1.7 eV on Mn)", "program": "dft", "known_error": "On oxides and halides with a U in our tests, it told rightly whether a magnet has a net moment or is an antiferromagnet in 158 of 184, missed measured ordered moments by 0.3 μB on average, and gave an order to 10 of 11 that really have none. Its competing phases and elements may have used any of our builds. Put on one zero, their energies agreed within 0.13 meV per atom in nine of ten, but about one magnetic run in fifty ended in another state."}, "notes": ["The moments are spins alone, and a site's is that within a sphere whose radius is about 0.4 of its atom's shortest bond.", "A label such as Mn1 counts that element's sites, in the structure's order.", "The values with spin–orbit coupling rest on a further run, with no atom moved and the spins started along c. All the others leave it out.", "In our tests on oxides of divalent Mn or Ni, the gap in r²SCAN with a U was mostly too narrow, by up to 1.8 eV."], "caution": "Some of these results are doubtful; see the notes after them.", "values": {"magnetic_order": "antiferromagnetic", "kind_of_order_is_decided_in_this_method": true, "net_moment_μB_per_formula_unit": 0.0, "site_moments_μB": {"Mn1": [4.38, -4.38], "Mn2": [4.19, -4.19], "O3": [0.04, -0.04]}, "with_spin_orbit": {"sizes_of_spin_moments_μB": {"Mn": {"from": 4.19, "to": 4.38}}}, "without_it_on_the_same_k_points": {"sizes_of_spin_moments_μB": {"Mn": {"from": 4.19, "to": 4.38}}}, "list_of_orders": [{"order": "the ground state's order (spins opposed in none of the Mn1–Mn2 pairs at 3.24 Å and all of the Mn1–Mn1 pairs at 6.23 Å)", "energy_meV_per_magnetic_atom": -4.2}, {"order": "spins opposed in 1/4 of the Mn1–Mn2 pairs at 3.24 Å and all of the Mn1–Mn1 pairs at 6.23 Å", "energy_meV_per_magnetic_atom": -2.9}, {"order": "spins opposed in 1/4 of the Mn1–Mn2 pairs at 3.24 Å and half of the Mn1–Mn1 pairs at 6.23 Å", "energy_meV_per_magnetic_atom": -2.8}, {"order": "spins opposed in all of the Mn1–Mn2 pairs at 3.24 Å and none of the Mn1–Mn1 pairs at 6.23 Å", "energy_meV_per_magnetic_atom": -2.3}, {"order": "parallel spins", "energy_meV_per_magnetic_atom": 0}]}, "structure": {"origin_choice": 2, "cell": {"a": 8.814, "c": 12.967}, "sites": [["Mn", "4a", 0.25, 0.25, 0], ["Mn", "4c", 0.25, 0.25, 0.25], ["Te", "16k", 0.0381, 0.5643, 0.117], ["O", "8j", 0.5537, 0.5537, 0.25], ["O", "16k", 0.0248, 0.1242, 0.952], ["O", "16k", 0.1024, 0.17, 0.3655]], "relaxed_in": "r²SCAN+U (U = 1.7 eV on Mn)", "starting_structure": "a measured one from the Crystallography Open Database"}, "ground_state": {"method": "r²SCAN+U", "program": "dft", "energy_above_hull_meV_per_atom": 3}, "notes_on_the_results": {"notes": ["By their coarse meshes of k-points, the list's energies can be several meV off.", "Spins are parallel out to 3.24 Å, and opposed in all of the Mn1–Mn1 pairs at 6.23 Å and in all of the Mn2–Mn2 pairs at 6.23 Å. The spins form alternating (100) layers, 4.4 Å apart.", "This is the lowest state found from 37 collinear starts. The list's distances and energies, per Mn, are from rougher runs with fewer k-points, on the structure relaxed from parallel spins. With the full k-points, and relaxed only where that promised a gain, this state lies 4.2 meV per Mn below parallel spins. Relaxing this order promised next to no gain, so its structure is the one to which the parallel start relaxed. The list leaves out further states, from −2.5 up."]}}